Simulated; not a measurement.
{"formula": "LiCu2SbS4", "space_group": "I-42m", "property": "spin–orbit splittings at the band edges", "method": {"name": "r²SCAN with spin–orbit coupling", "program": "dft", "known_error": "In our tests on 11 semiconductors with no atom heavier than tellurium, r²SCAN's split-off energies were typically 5% under the measured ones (in Carrier and Wei, arXiv:cond-mat/0403409), while its gaps are usually too narrow, and its spin splittings have had only one test against measurement (Sakano et al., arXiv:1205.3005)."}, "notes": ["The bands, and so the gap, were made self-consistent with spin–orbit coupling, with no atom moved.", "The remaining notes are on the crystal's structure and ground state.", "r²SCAN puts Cu's and Ag's filled d levels too high, so such a compound's gap is typically 0.6 to 1.1 eV too narrow, and can close."], "caution": "Some of these results are doubtful; see the notes after them.", "values": {"r²SCAN_gap_without_the_coupling_eV": 0.41, "r²SCAN_gap_with_the_coupling_eV": 0.39, "valence_top_at": "Γ", "conduction_bottom_at": "Γ", "valence_spin_splitting_meV": 0, "valence_spin_splitting_coefficient_α_eV_Å": 0.08, "conduction_spin_splitting_meV": 0, "conduction_spin_splitting_coefficient_α_eV_Å": 0.16}, "structure": {"cell": {"a": 5.489, "c": 10.668}, "sites": [["Li", "2a", 0, 0, 0], ["Cu", "4d", 0, 0.5, 0.25], ["Sb", "2b", 0, 0, 0.5], ["S", "8i", 0.2471, 0.2471, 0.3649]], "relaxed_in": "r²SCAN", "starting_structure": "a calculated one, made by putting other elements into a structure from the Materials Project or the Crystallography Open Database and relaxing it with the learned potential PET-OMat"}, "ground_state": {"method": "r²SCAN", "program": "dft", "energy_above_hull_meV_per_atom": 14, "magnetic_order": "none"}, "notes_on_the_results": {"notes": ["r²SCAN's gap with the coupling, 0.39 eV, is well under HSE06's with spin–orbit coupling, 1.24, which can make the spin splittings many times too large.", "Without the coupling, the valence edge at Γ has three levels within 85 meV. With it, the second pair of levels there lies 40 meV lower than the first, and the third 110 meV lower. The closest fit to one threefold level has a split-off energy of 50 meV, with the reverse of the coupling's sign in p orbitals. That doesn't count as a value, since unrelated levels can fit an energy so far under their spread by chance.", "Without the coupling, the conduction edge isn't a threefold level that lies clear of the other bands, so it gets no split-off energy.", "Spins at the valence edge: the band's two branches lie within 1 meV of each other. Near Γ they part by 2αk, with a linear coefficient α of 0.08 eV Å across [0 0 1] and next to nothing along it. The two branches carry next to no spin. What they have is about 3% of a full spin, and its share on one axis, 50%, doesn't count.", "Spins at the conduction edge: the band's two branches lie within 1 meV of each other. Near Γ they part by 2αk, with a linear coefficient α of 0.16 eV Å across [0 0 1] and next to nothing along it. The spins turn the opposite way to k as k goes round the point, in Dresselhaus's pattern. Their component along any one axis makes up at most 50% of their squared length, with each direction of k weighted by its splitting squared. Rashba's pattern makes up 0% of the spins' squared length, with the same weights."]}, "run_times": {"this_property": ["r²SCAN+SOC single point with band energies (8 atoms, 5×5×5 k-mesh, with a search for the band edges over many further k-points): 19 s on 16 vCPUs (Intel Xeon)."]}}